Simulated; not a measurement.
{"formula": "La2Cu7Al3", "space_group": "P2/m", "property": "plasma frequency and Fermi velocity", "method": {"name": "r²SCAN", "program": "The DFT code and BoltzTraP2 26.3.1", "known_error": "In our tests on 28 metals, its plasma frequencies missed the measured ones by 13% in the median and were mostly too high, most of all in the magnets Fe and FeSn, at 1.7 and 2.6 times the measured."}, "notes": ["BoltzTraP2 interpolated the bands from 2094 irreducible k-points. The sums over the Fermi surface are at 300 K, without spin–orbit coupling. The plasma frequency is Drude's, unscreened. All electrons are taken to have one mean free path λ, which isn't calculated. Correlations that make electrons heavier are left out."], "values": {"plasma_frequency_eV": 4.36, "rms_fermi_velocity_1e5_m_per_s": 5.24, "resistivity_times_mean_free_path_1e-16_ohm_m2": 14.3, "lowest_plasma_frequency_eV": 3.86, "highest_plasma_frequency_eV": 4.64, "resistivity_times_mean_free_path_along_best_axis_1e-16_ohm_m2": 13.0, "resistivity_times_mean_free_path_along_worst_axis_1e-16_ohm_m2": 16.9}, "structure": {"cell": {"a": 5.251, "b": 4.182, "c": 9.024, "beta": 90.77}, "sites": [["La", "2m", 0.2533, 0, 0.2477], ["Cu", "1b", 0, 0.5, 0], ["Cu", "1e", 0.5, 0.5, 0], ["Cu", "1f", 0, 0.5, 0.5], ["Cu", "2m", 0.2435, 0, 0.5839], ["Cu", "2m", 0.2502, 0, 0.9179], ["Al", "1h", 0.5, 0.5, 0.5], ["Al", "2n", 0.239, 0.5, 0.7563]], "relaxed_in": "r²SCAN", "starting_structure": "a calculated one from the Materials Project"}, "ground_state": {"method": "r²SCAN", "program": "dft", "energy_above_hull_meV_per_atom": 0, "magnetic_order": "none"}, "notes_on_the_results": {"notes": ["The plasma frequency is 4.64 eV along b, 4.55 at 13° from c and 3.86 at 13° from the normal to the bc plane, with a root mean square of 4.36. On their own k-mesh, these sums have 0.44 states per eV and atom at the Fermi level.", "The resistivity times λ is 13.0 × 10⁻¹⁶ Ω m² along b, 13.6 at 16° from c and 16.9 at 16° from the normal to the bc plane, with a harmonic mean of 14.3."]}, "run_times": {"this_property": ["r²SCAN single point with band energies, 9 runs (12 atoms, 252 k-points): from 12 s (bands at 110 k-points) to 31 s (bands at 320 k-points) on 16 vCPUs, summing to 3.9 min.", "BoltzTraP2, band interpolation and Boltzmann transport, 4 runs (12 atoms, 8 bands): from 4 s (110 irreducible k-points) to 23 s (2,094 irreducible k-points) on 4 vCPUs (Intel Xeon), summing to 40 s.", "Together these used 65 vCPU-minutes."]}}